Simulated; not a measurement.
{"formula": "Ta9O21(PO4)", "space_group": "I-4", "property": "spin–orbit splittings at the band edges", "method": {"name": "r²SCAN with spin–orbit coupling", "program": "dft", "known_error": "In our tests on 11 semiconductors with no atom heavier than tellurium, r²SCAN's split-off energies were typically 5% under the measured ones (in Carrier and Wei, arXiv:cond-mat/0403409), while its gaps are usually too narrow, and its spin splittings have had only one test against measurement (Sakano et al., arXiv:1205.3005)."}, "notes": ["The bands, and so the gap, were made self-consistent with spin–orbit coupling, with no atom moved.", "Coordinates of k are in the reciprocal axes of the conventional cell.", "The remaining notes are on the crystal's structure and ground state.", "In a wide-gap oxide of Ti, V, Nb, Ta, Mo or W, the gap in r²SCAN is typically 0 to 15% below the measured edge of absorption, by our tests."], "values": {"r²SCAN_gap_without_the_coupling_eV": 3.3, "r²SCAN_gap_with_the_coupling_eV": 3.27, "valence_top_at": "zone-boundary point k = (0.5, 0.5, 0.5)", "conduction_bottom_at": "near k = (1, 0, 0.25)", "valence_spin_splitting_meV": 3, "conduction_spin_splitting_meV": 0}, "structure": {"cell": {"a": 15.613, "c": 3.832}, "sites": [["Ta", "2a", 0, 0, 0], ["Ta", "8g", 0.1067, 0.2198, 0.9915], ["Ta", "8g", 0.1151, 0.6724, 0.0025], ["P", "2c", 0, 0.5, 0.25], ["O", "2b", 0, 0, 0.5], ["O", "8g", 0.0097, 0.7211, 0.9921], ["O", "8g", 0.0525, 0.4359, 0.468], ["O", "8g", 0.054, 0.1154, 0.9969], ["O", "8g", 0.1135, 0.2531, 0.4904], ["O", "8g", 0.1446, 0.6556, 0.5109], ["O", "8g", 0.1757, 0.78, 0.0175]], "relaxed_in": "r²SCAN", "starting_structure": "a calculated one from the Materials Project"}, "ground_state": {"method": "r²SCAN", "program": "dft", "energy_above_hull_meV_per_atom": 0, "magnetic_order": "none"}, "notes_on_the_results": {"notes": ["Without the coupling, neither edge is a threefold level that lies clear of the other bands, so no split-off energy is given.", "Spins at the valence edge: the band's two branches lie 3.0 meV apart. The edge is a valley away from the k-points at which time reversal makes them meet, so it has no linear coefficient.", "Spins at the conduction edge: the band's two branches lie within 1 meV of each other. The edge is a valley away from the k-points at which time reversal makes them meet, so it has no linear coefficient. Of such points the band comes nearest to the edge at the zone-boundary point k = (0.5, 0.5, 0), 34 meV higher, near which its branches part by 2αk, with α of 0.15 eV Å roughly along [3 −2 0] and next to nothing across it."]}, "run_times": {"this_property": ["r²SCAN+SOC single point with band energies (35 atoms, 24 k-points, with a search for the band edges over many further k-points): 2.3 min on 16 vCPUs (AMD EPYC)."]}}